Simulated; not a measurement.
{"formula": "HfTi2IrAu2Al3", "space_group": "Amm2", "property": "electric field gradients and quadrupole couplings", "method": {"name": "r²SCAN", "program": "dft", "known_error": "These runs use's own PAW data, which differ from the ground state's."}, "notes": ["The gradients are for atoms at rest. Vzz is the tensor's principal value of largest size. A coupling is the size of eQVzz/h, for the isotope's tabulated quadrupole moment Q (Stone, IAEA, INDC(NDS)-0833, 2021). A site's number counts its element's sites in the structure's order.", "Spin–orbit coupling is left out, which can move the gradients at and beside Hf, Ir and Au. In our tests it moved some heavy elements' by next to nothing, and Bi's in Bi₂Se₃ by over half."], "caution": "Some of these results are doubtful; see the notes after them.", "structure": {"cell": {"a": 4.038, "b": 11.472, "c": 6.562}, "sites": [["Hf", "2a", 0, 0, 0], ["Ti", "4d", 0, 0.2023, 0.389], ["Ir", "2a", 0, 0, 0.5816], ["Au", "4e", 0.5, 0.1698, 0.0908], ["Al", "2b", 0.5, 0, 0.3451], ["Al", "4e", 0.5, 0.1217, 0.7097]], "relaxed_in": "r²SCAN", "starting_structure": "a calculated one from the Open Quantum Materials Database"}, "values": {"sites": {"Hf": {"Vzz_1e21_V_per_m2": -5.9, "asymmetry": 0.78, "isotope": "177Hf", "quadrupole_coupling_size_MHz": 481, "highest_NQR_line_MHz": 96.3}, "Ti": {"Vzz_1e21_V_per_m2": -1.6, "asymmetry": 0.61, "isotope": "49Ti", "quadrupole_coupling_size_MHz": 9.54, "highest_NQR_line_MHz": 1.97}, "Ir": {"Vzz_1e21_V_per_m2": -14.7, "asymmetry": 0.26, "isotope": "191Ir", "quadrupole_coupling_size_MHz": 289, "highest_NQR_line_MHz": 146}, "Au": {"Vzz_1e21_V_per_m2": -9.26, "asymmetry": 0.84, "Vzz_axis": "along a", "isotope": "197Au", "quadrupole_coupling_size_MHz": 122, "highest_NQR_line_MHz": 68.1}, "Al1": {"Vzz_1e21_V_per_m2": -1.6, "asymmetry": 0.59, "isotope": "27Al", "quadrupole_coupling_size_MHz": 5.67, "highest_NQR_line_MHz": 1.61}, "Al2": {"Vzz_1e21_V_per_m2": -1.01, "asymmetry": 0.5, "isotope": "27Al", "quadrupole_coupling_size_MHz": 3.58, "highest_NQR_line_MHz": 1.03}}}, "ground_state": {"method": "r²SCAN", "program": "dft", "energy_above_hull_meV_per_atom": 20, "magnetic_order": "none"}, "notes_on_the_results": {"notes": ["By Löwdin's projections in the DFT code, Au's d orbitals hold 9.47 electrons, and dxy + dx²−y² − (dxz + dyz)/2 − dz² is −0.01, with z along the axis of Vzz. These counts move charge from anions to cations, so they compare only between sites with like neighbours, and to about 0.03 electron. A positive imbalance makes Vzz more positive, but uneven p orbitals, which aren't counted, often outweigh it.", "The gradient at Au is less sure than the known error says. Those of linear gold(I) were 11 to 38% too small, and those of square-planar gold(III) up to 1.9 mm/s off, most of all where the measured one is near zero.", "The gradient at Ir is less sure than the known error says.", "At Hf, Ti, Ir, Al1 and Al2, a coarser mesh of k-points may change the gradient by up to a quarter, or by 0.04 × 10²¹ V/m² where it is small.", "Where the asymmetry is near 1, Vzz's sign and axis say little."]}, "run_times": {"this_property": ["r²SCAN single point with electric field gradients (9 atoms, 2,560 k-points): 4.2 min on 4 vCPUs (Intel Xeon).", "r²SCAN single point with electric field gradients on a coarser k-mesh as a check (9 atoms, 1,200 k-points): 76 s on 4 vCPUs (Intel Xeon).", "r²SCAN single point (9 atoms, 648 k-points): 48 s on 4 vCPUs (AMD EPYC).", "Together these used 25 vCPU-minutes."]}}